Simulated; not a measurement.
{"formula": "MgS", "space_group": "F-43m", "property": "relaxed structure and ground state", "method": {"name": "BEEF-vdW", "program": "VASP 6.6.1", "in_general": "The crystal is relaxed with density functional theory in VASP, a plane-wave PAW code, using BEEF-vdW, a nonlocal van der Waals functional that was trained on molecules, solids and surfaces, with spin. DFT starts from a learned potential's guess (PET-MAD or PET-OMat) where that lies near the starting structure, and from the starting structure too where the guess goes far. A few collinear magnetic orders are tried wherever a moment survives, and the relaxation keeps the starting symmetry unless such an order lowers it. All this is at 0 K, for perfectly ordered crystals, without zero-point energy, spin–orbit coupling or a Hubbard U. VASP gives the energies, forces and stresses, and our own optimiser moves the atoms and the cell, with the stress corrected for the finite cutoff."}, "values": {"volume_Å3_per_atom": 23.26, "density_g_per_cm3": 2.01, "formation_energy_eV_per_atom": -1.494, "band_gap_eV": 3.56, "least_direct_gap_eV": 3.56, "magnetic_order": "none"}, "structure": {"cell": {"a": 5.709}, "sites": [["Mg", "4a", 0, 0, 0], ["S", "4c", 0.25, 0.25, 0.25]], "relaxed_in": "BEEF-vdW", "starting_structure": "a calculated one from the Open Quantum Materials Database", "before_relaxation": {"space_group": "F-43m", "cell": {"a": 5.68}, "sites": [["Mg", "4a", 0, 0, 0], ["S", "4c", 0.25, 0.25, 0.25]]}}, "notes_on_the_results": {"notes": ["Relaxed MgS: space group F-43m, 2 atoms in the primitive cell, 23.26 Å³ per atom, 2.01 g/cm³", "Neighbours: Mg has 4 S at 2.47 Å [MgS₄ tetrahedron]. S has 4 Mg at 2.47 Å.", "Formation energy: −1.494 eV per atom, from hcp Mg (space group P6_3/mmc) and orthorhombic S₈ (space group Fddd).", "Magnetism: no moments survive from a start with parallel spins.", "Band gap (BEEF-vdW): 3.56 eV, direct, at Γ."]}, "run_times": {"this_calculation": ["VASP, BEEF-vdW single point, 2 runs (2 atoms): 14 s (5×5×5 k-mesh, spin-polarised, light settings) and 15 s (432 k-points) on 16 vCPUs (Intel Xeon).", "The learned potential PET-OMat, finite-difference Hessian to precondition DFT's relaxation (2 atoms): 10 s on 4 vCPUs (Intel Xeon).", "VASP, BEEF-vdW relaxation (2 atoms, 5×5×5 k-mesh, 2 steps): 13 s on 16 vCPUs (AMD EPYC).", "VASP, BEEF-vdW single point with band energies (2 atoms, 6×6×6 k-mesh, bands at 82 k-points): 29 s on 16 vCPUs (AMD EPYC).", "Together these used 20 vCPU-minutes."]}}